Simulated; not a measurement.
{"formula": "Na2Cd(SO4)2·4H2O", "space_group": "P2_1/c", "property": "relaxed structure and formation energy", "method": {"name": "r²SCAN", "program": "dft", "known_error": "On oxides and halides in our tests, it missed measured formation enthalpies by 0.07 eV per atom and volumes by 1% on average. Its competing phases and elements may have used any of our builds. Put on one zero, their energies agreed within 0.13 meV per atom in nine of ten, but about one magnetic run in fifty ended in another state."}, "notes": ["The hull is built from a list of measured and predicted phases of these elements, in the same method. Most of those were relaxed by a learned potential and then loosely by DFT, which in a few left the potential's cell as it was.", "The formation energy leaves out zero-point energy, which matters with so much hydrogen.", "A label such as H1 counts that element's sites, in the structure's order.", "The formation energy is relative to bcc Na, hcp Cd, H₂ molecules, orthorhombic S₈ and O₂ molecules.", "Our list of phases has no other structure of this formula, so none was compared.", "The gap in r²SCAN is typically 20 to 30% too narrow, by our tests."], "structure": {"cell": {"a": 5.519, "b": 8.395, "c": 11.275, "beta": 98.44}, "sites": [["Na", "4e", 0.1207, 0.0754, 0.3667], ["Cd", "2a", 0, 0, 0], ["H", "4e", 0.22, 0.6488, 0.332], ["H", "4e", 0.2412, 0.0367, 0.806], ["H", "4e", 0.2515, 0.7133, 0.0148], ["H", "4e", 0.3421, 0.7105, 0.6381], ["S", "4e", 0.3834, 0.2091, 0.6374], ["O", "4e", 0.127, 0.549, 0.3204], ["O", "4e", 0.193, 0.7301, 0.5811], ["O", "4e", 0.2109, 0.092, 0.5766], ["O", "4e", 0.3442, 0.1319, 0.0808], ["O", "4e", 0.3558, 0.2193, 0.7672], ["O", "4e", 0.3578, 0.6623, 0.8699]], "relaxed_in": "r²SCAN", "before_relaxation": {"source": "a measured one from the Crystallography Open Database", "space_group": "P2_1/c", "cell": {"a": 5.531, "b": 8.462, "c": 11.305, "beta": 99.41}, "sites": [["Na", "4e", 0.1257, 0.0735, 0.3638], ["Cd", "2a", 0, 0, 0], ["H", "4e", 0.218, 0.613, 0.337], ["H", "4e", 0.23, 0.033, 0.815], ["H", "4e", 0.238, 0.726, 0.039], ["H", "4e", 0.311, 0.72, 0.639], ["S", "4e", 0.3775, 0.2075, 0.6352], ["O", "4e", 0.1331, 0.5427, 0.3249], ["O", "4e", 0.1913, 0.7264, 0.5845], ["O", "4e", 0.2049, 0.092, 0.5761], ["O", "4e", 0.3399, 0.1381, 0.0752], ["O", "4e", 0.3479, 0.2231, 0.7625], ["O", "4e", 0.3672, 0.6599, 0.8688]]}}, "values": {"formation_energy_eV_per_atom": -1.429, "energy_above_hull_meV_per_atom": 1, "cohesive_energy_eV_per_atom": 3.91, "band_gap_eV": 5.1, "gap_is_direct": false, "least_direct_gap_eV": 5.18, "density_g_per_cm3": 2.72, "volume_Å3_per_atom": 10.33, "magnetic_order": "none", "dimensions_of_bonding": 3, "is_polar": false, "nearest_neighbours_Å": {"H–O": 0.98, "S–O": 1.47, "Cd–O": 2.27, "Na–O": 2.35}, "neighbours": {"Na": "6 O at 2.35 to 2.52 Å [NaO₆ octahedron, angles 75 to 111°]", "Cd": "6 O (2 at 2.27, 2 at 2.28 and 2 at 2.33 Å) [CdO₆ octahedron, angles 84 to 96°]", "H1, H3 and H4": "1 O at 0.98 Å, facing 1 O at 1.78 to 1.87 Å (O–H···O 164 to 171°)", "H2": "1 O at 0.99 Å, facing 1 O at 1.74 Å (O–H···O 162°)", "S": "4 O (1 at 1.47, 1 at 1.48 and 2 at 1.50 Å)", "O1 and O2": "2 H at 0.98 to 0.99 Å (104 to 108° apart), 1 Cd at 2.28 to 2.33 Å and 1 Na at 2.35 to 2.51 Å", "O3": "1 S at 1.47 Å and 2 Na at 2.35 and 2.46 Å", "O4": "1 S at 1.48 Å and 1 Cd at 2.27 Å (S–O–Cd 132°)", "O5 and O6": "1 S at 1.50 Å and 1 Na at 2.38 to 2.52 Å"}, "shortest_distances_of_other_pairs_Å": {"Na–Na": 3.69, "Na–Cd": 3.96}, "lowest_mixture_of_other_formulas": [{"formula": "Na2Cd(SO4)2·2H2O", "space_group": "P2_1/c", "share_of_atoms": 0.76, "formation_energy_eV_per_atom": -1.552, "structure_is_from": "the Materials Project"}, {"formula": "H2O", "space_group": "Cmc2_1", "share_of_atoms": 0.24, "formation_energy_eV_per_atom": -1.045, "structure_is_from": "the Materials Project"}], "energy_above_that_mixture_meV_per_atom": 1}, "measured": ["Measured at 298 K: a = 5.531 Å, b = 8.462 Å, c = 11.305 Å and β = 99.41° (Saha et al., Crystal Growth & Design, 2011; COD 4500892). The relaxed volume is 1.0% smaller. In the measured cell, the relaxed fractional coordinates put every atom but H within 0.09 Å of its measured place, and every H within 0.32 Å. A measured place of H is often rough, above all where it was found with X-rays, which hardly see H and put it too near the atom that it is bonded to.", "Measured: volume 10.44 Å³/atom (298 K, diffraction)."], "notes_on_the_results": {"notes": ["DFT reaches this structure both by itself and after a learned potential has taken the relaxation's first steps. No distortion of lower symmetry was looked for, except any that an order of spins or orbitals brings, so the crystal may be unstable against one.", "Through its 6 O, Na shares an edge with 1 Na, and corners with 2 Cd and 4 S. Through its 6 O, Cd shares corners with 4 Na and 2 S. Through its 4 O, S shares corners with 4 Na and 1 Cd.", "The relaxed crystal is itself among the listed phases, and the Materials Project or the COD lists a sample in its space group.", "No moments survive from a start with parallel spins.", "The band gap is indirect, from the zone-boundary point k = (0.5, 0.5, −0.5) to Γ. The least direct gap lies at Γ. Here k is in the reciprocal axes of the conventional cell."]}, "run_times": {"relaxation_and_ground_state": ["The learned potential PET-MAD, first guess at the structure, which DFT may not use (50 atoms): 16 s on 4 vCPUs (Intel Xeon).", "r²SCAN single point, 3 runs (50 atoms): from 11 s (16 k-points, spin-polarised) to 20 s (84 k-points) on 16 vCPUs (AMD EPYC), summing to 45 s.", "r²SCAN relaxation, 2 runs (50 atoms, 16 k-points): 14 s (6 steps) and 18 s (8 steps) on 16 vCPUs (AMD EPYC).", "r²SCAN single point with band energies, 2 runs (50 atoms, 16 k-points): 14 s (bands at 29 k-points) and 22 s (bands at 75 k-points) on 16 vCPUs (AMD EPYC).", "Together these used 31 vCPU-minutes."]}}